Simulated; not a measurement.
{"formula": "ScNiRu", "space_group": "Imma", "property": "Bader charges", "method": {"name": "r²SCAN, with Bader's analysis of the density", "program": "our DFT code", "known_error": "In our tests on over 100 crystals, our DFT code's and VASP's mean charges of an element differed by 0.01 e in the median, and by about 0.3 e at most, in perchlorates, where our DFT code's match a calculation with all the electrons."}, "notes": ["A Bader charge is not an oxidation state: in a salt it's usually smaller, and in an alloy it also counts how the atoms share the space.", "Our own script averages the atoms' charges, and gives any maximum of the density on a bond between two like atoms of a non-metal or metalloid to those atoms.", "Electrons between the atoms, as in an electride, count as an atom's unless the density has a maximum there."], "values": {"mean_charges_e": {"Sc": 1.55, "Ni": -0.57, "Ru": -0.98}, "mean_basin_volumes_Å3": {"Sc": 10.7, "Ni": 14.4, "Ru": 19.2}}, "structure": {"cell": {"a": 4.893, "b": 4.953, "c": 7.326}, "sites": [["Sc", "4e", 0, 0.25, 0.6268], ["Ni", "4c", 0.25, 0.25, 0.25], ["Ru", "4a", 0, 0, 0]], "relaxed_in": "r²SCAN", "starting_structure": "a calculated one, made by putting other elements into a structure from the Materials Project or the Crystallography Open Database and relaxing it with the learned potential PET-OMat"}, "ground_state": {"method": "r²SCAN", "program": "our DFT code", "energy_above_hull_meV_per_atom": 0, "magnetic_order": "none"}, "run_times": {"this_property": ["Our DFT code, r²SCAN single point with Bader charges (6 atoms, 10×10×10 k-mesh): 27 s on 4 vCPUs (AMD EPYC)."]}}